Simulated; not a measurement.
{"formula": "TlSO2Cl", "space_group": "P2_1", "property": "effective masses", "method": {"name": "r²SCAN+rVV10 without spin–orbit coupling or phonons, as the bare bands' conductivity masses, averaged over each edge's carriers at 300 K", "program": "The DFT code and BoltzTraP2 26.3.1"}, "notes": ["A carrier's mass is the harmonic mean over directions.", "The distance to the next band is the least at one k-point, among the states within 0.1 eV of the edge.", "Spin–orbit coupling on its heavy atoms can change the masses markedly.", "Coordinates of k are in the reciprocal axes of the conventional cell.", "The remaining notes are on the crystal's structure and ground state.", "The gap in r²SCAN+rVV10 is typically 20 to 30% too narrow, by our tests."], "caution": "Some of these results are doubtful; see the notes after them.", "structure": {"cell": {"a": 5.057, "b": 6.626, "c": 7.584, "beta": 115.39}, "sites": [["Tl", "2a", 0.1201, 0, 0.2754], ["S", "2a", 0.3993, 0.0801, 0.8755], ["Cl", "2a", 0.3485, 0.7716, 0.6584], ["O", "2a", 0.1179, 0.0677, 0.8853], ["O", "2a", 0.4152, 0.2431, 0.7512]], "relaxed_in": "r²SCAN+rVV10", "starting_structure": "a calculated one, made by putting other elements into a structure from the Materials Project or the Crystallography Open Database and relaxing it with the learned potential PET-OMat"}, "values": {"electron_mass_mₑ": 3.4, "electron_masses_by_direction_mₑ": {"along b": 2.3, "at 6° from [10−1]": 3.0, "at 19° from [101]": 10}, "electron_density_of_states_mass_mₑ": 4.6, "effective_density_of_conduction_states_at_300_K_per_cm3": 2.5e+20, "conduction_bottom_at": "zone-boundary point k = (0.5, 0, −0.5)", "distance_to_the_next_conduction_band_eV": 0.09, "hole_mass_mₑ": 2.7, "hole_masses_by_direction_mₑ": {"normal to the bc plane": 1.7, "along c": 3.7, "along b": 4.0}, "hole_density_of_states_mass_mₑ": 5.5, "effective_density_of_valence_states_at_300_K_per_cm3": 3.3e+20, "valence_top_at": "near k = (0.29, 0, −0.1)", "distance_to_the_next_valence_band_eV": 0.0}, "ground_state": {"method": "r²SCAN+rVV10", "program": "dft", "energy_above_hull_meV_per_atom": 71, "magnetic_order": "none"}, "notes_on_the_results": {"notes": ["The remaining notes are on the crystal's structure and ground state.", "The crystal's relaxation moved far from the starting structure."], "on_the_method": {"known_error": "We have no test on bands as narrow as its electrons', whose masses depend strongly on the functional, and whose real carriers often hop as small polarons, while in our tests the holes' masses of nine semiconductors were 13% off HSE06's."}}, "run_times": {"this_property": ["r²SCAN+rVV10 single point with band energies, 5 runs (10 atoms, 40 k-points): from 7 s (bands at 78 k-points) to 15 s (bands at 320 k-points) on 16 vCPUs (AMD EPYC), summing to 57 s.", "r²SCAN+rVV10 single point with band energies, 2 runs (10 atoms, 40 k-points): 10 s (bands at 1 k-point) and 21 s (bands at 17 k-points) on 4 vCPUs.", "BoltzTraP2, band interpolation and Boltzmann transport (10 atoms, 4 bands, 607 irreducible k-points): 27 s on 4 vCPUs (AMD EPYC).", "Together these used 19 vCPU-minutes."]}}